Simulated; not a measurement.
{"formula": "C12H22N4O2", "space_group": "Fdd2", "property": "relaxed structure and formation energy", "method": {"name": "r²SCAN+rVV10", "program": "dft", "known_error": "On molecular and organic crystals with hydrogen in our tests, none with a Hubbard U, it put 14 formation energies 0.1 eV per atom below their measured enthalpies, and made volumes 5% too small, on average. Its competing phases and elements may have used any of our builds. Put on one zero, their energies agreed within 0.13 meV per atom in nine of ten, but about one magnetic run in fifty ended in another state."}, "notes": ["The hull is built from a list of measured and predicted phases of these elements, in the same method. Most of those were relaxed by a learned potential and then loosely by DFT, which in a few left the potential's cell as it was.", "The formation energy leaves out zero-point energy, which matters with so much hydrogen, and in our tests those of compounds rich in N–H bonds lay 0.06 to 0.19 eV per atom below their measured enthalpies.", "The cohesive energy is relative to free atoms, and not to free molecules.", "An organic compound can lie far above the hull and still keep, since its bonds change only over high barriers.", "The groups are judged by their atoms' distances, and leave out bonds to metals.", "A label such as C1 counts that element's sites, in the structure's order.", "The formation energy is relative to graphite, H₂ molecules, O₂ molecules and N₂ molecules.", "Our list of phases has no other structure of this formula, so none was compared.", "In a crystal of molecules, the gap in r²SCAN+rVV10 was typically 35 to 45% narrower than by G₀W₀ in our tests."], "values": {"formation_energy_eV_per_atom": -0.173, "energy_above_hull_meV_per_atom": 184, "cohesive_energy_eV_per_atom": 4.39, "band_gap_eV": 3.03, "gap_is_direct": false, "least_direct_gap_eV": 3.06, "density_g_per_cm3": 1.27, "volume_Å3_per_atom": 8.34, "magnetic_order": "none", "covalent_groups_of_non_metals_per_formula_unit": {"C12H22N4O2": 1}, "dimensions_of_bonding": 0, "is_polar": true, "nearest_neighbours_Å": {"H–N": 1.03, "C–H": 1.09, "C–O": 1.24, "C–N": 1.31}, "neighbours": {"C1 and C6": "2 H at 1.09 to 1.11 Å (107° apart), 1 N at 1.45 to 1.46 Å and 1 C at 1.52 Å (N–C–C 113 to 114°)", "C2": "1 N at 1.31 Å and 2 C at 1.43 and 1.47 Å", "C3": "1 O at 1.24 Å and 2 C at 1.47 and 1.48 Å", "C4 and C5": "3 H at 1.09 to 1.11 Å and 1 N at 1.45 to 1.46 Å", "H1, H2, H3, H4, H5, H6, H7, H8, H9 and H11": "1 C at 1.09 to 1.11 Å", "H10": "1 N at 1.03 Å, facing 1 O at 1.79 Å (N–H···O 160°)", "O": "1 C at 1.24 Å", "N1": "3 C (2 at 1.45 and 1 at 1.46 Å)", "N2": "1 H at 1.03 Å and 2 C at 1.31 and 1.46 Å (C–N–C 121°)"}, "lowest_mixture_of_other_formulas": [{"formula": "NH3·H2O", "space_group": "Pbca", "share_of_atoms": 0.35, "formation_energy_eV_per_atom": -0.675}, {"formula": "C", "share_of_atoms": 0.263}, {"formula": "NH3", "space_group": "P2_13", "share_of_atoms": 0.2, "formation_energy_eV_per_atom": -0.365, "structure_is_from": "the Materials Project"}, {"formula": "CH4", "space_group": "I-43m", "share_of_atoms": 0.188, "formation_energy_eV_per_atom": -0.258, "structure_is_from": "the Materials Project"}], "energy_above_that_mixture_meV_per_atom": 184}, "structure": {"cell": {"a": 15.702, "b": 28.167, "c": 6.034}, "sites": [["C", "16b", 0.0236, 0.1841, 0], ["C", "16b", 0.0445, 0.4945, 0.0544], ["C", "16b", 0.0461, 0.4943, 0.8114], ["C", "16b", 0.0325, 0.1006, 0.0409], ["C", "16b", 0.0569, 0.1341, 0.6847], ["C", "16b", 0.0589, 0.2296, 0.9023], ["H", "16b", -0.0107, 0.1308, 0.6352], ["H", "16b", 0.0361, 0.4047, 0.509], ["H", "16b", 0.0454, 0.3167, 0.4633], ["H", "16b", 0.0207, 0.2594, 0.9624], ["H", "16b", 0.0305, 0.1853, 0.1805], ["H", "16b", 0.0417, 0.1053, 0.2193], ["H", "16b", 0.0542, 0.2297, 0.7225], ["H", "16b", 0.0664, 0.0686, -0.01], ["H", "16b", 0.0864, 0.1629, 0.5913], ["H", "16b", 0.0872, 0.488, 0.3748], ["H", "16b", 0.0894, 0.1012, 0.6387], ["O", "16b", 0.1015, 0.4875, 0.6689], ["N", "16b", 0.0664, 0.1414, 0.9225], ["N", "16b", 0.102, 0.4876, 0.2086]], "relaxed_in": "r²SCAN+rVV10", "before_relaxation": {"source": "a measured one from the Crystallography Open Database", "space_group": "Fdd2", "cell": {"a": 16.185, "b": 29.012, "c": 6.093}, "sites": [["C", "16b", 0.0343, 0.1838, 0], ["C", "16b", 0.0425, 0.4943, 0.0444], ["C", "16b", 0.0454, 0.4948, 0.8016], ["C", "16b", 0.0492, 0.1024, 0.0484], ["C", "16b", 0.0641, 0.1338, 0.6902], ["C", "16b", 0.0652, 0.2277, 0.8933], ["H", "16b", 0.0062, 0.1292, 0.6641], ["H", "16b", 0.0088, 0.4021, 0.5229], ["H", "16b", 0.0243, 0.3195, 0.47], ["H", "16b", 0.031, 0.2533, 0.9404], ["H", "16b", 0.0411, 0.1863, 0.1577], ["H", "16b", 0.0585, 0.1079, 0.2019], ["H", "16b", 0.06, 0.225, 0.7353], ["H", "16b", 0.0791, 0.0755, 0.0033], ["H", "16b", 0.083, 0.1599, 0.6073], ["H", "16b", 0.0832, 0.4873, 0.3429], ["H", "16b", 0.094, 0.1068, 0.6457], ["O", "16b", 0.0982, 0.4882, 0.6625], ["N", "16b", 0.0778, 0.1421, 0.9225], ["N", "16b", 0.0981, 0.4874, 0.1995]]}}, "measured": ["Measured at an unlisted temperature: a = 16.185 Å, b = 29.012 Å and c = 6.093 Å (Prohens et al., CrystEngComm, 2018; COD 7229637). The relaxed volume is 6.7% smaller. In the measured cell, the relaxed fractional coordinates put every atom but H within 0.29 Å of its measured place, and every H within 0.47 Å. A measured place of H is often rough, above all where it was found with X-rays, which hardly see H and put it too near the atom that it is bonded to."], "notes_on_the_results": {"notes": ["DFT reaches this structure both by itself and after a learned potential has taken the relaxation's first steps. No distortion of lower symmetry was looked for, except any that an order of spins or orbitals brings, so the crystal may be unstable against one.", "Its volume ends 7% smaller than in the measured structure from which it began. The calculation leaves out thermal and zero-point expansion.", "The strongest bonds, judged by their lengths, form separate C₁₂H₂₂O₂N₄ groups, and the shortest contact between those is H–O at 1.79 Å. Between atoms other than H it is O–N at 2.78 Å.", "No moments survive from a start with parallel spins.", "The band gap is indirect, from the zone-boundary point k = (0.5, 0.5, 0.5) to the zone-boundary point k = (1, 0, 0). The least direct gap lies at the zone-boundary point k = (0.5, 0.5, 0.5). Here k is in the reciprocal axes of the conventional cell."]}, "run_times": {"relaxation_and_ground_state": ["The learned potential PET-MAD, first guess at the structure, which DFT may not use (80 atoms): 62 s on 4 vCPUs (AMD EPYC).", "r²SCAN+rVV10 single point, 2 runs (80 atoms, 20 k-points, spin-polarised): 13 to 19 s each on 16 vCPUs (AMD EPYC).", "r²SCAN+rVV10 relaxation, 3 runs (80 atoms): from 18 s (80 k-points, 2 steps) to 49 s (20 k-points, 12 steps) on 16 vCPUs, summing to 1.8 min.", "r²SCAN+rVV10 single point with band energies, 3 runs (80 atoms, 20 k-points): from 15 s (bands at 30 k-points) to 42 s (bands at 36 k-points) on 16 vCPUs (AMD EPYC), summing to 78 s.", "Together these used 63 vCPU-minutes."]}}